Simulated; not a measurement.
{"formula": "Hf2Pt9Zn", "space_group": "P4/mmm", "property": "plasma frequency and Fermi velocity", "method": {"name": "r²SCAN", "program": "The DFT code and BoltzTraP2 26.3.1", "known_error": "In our tests on 28 metals, its plasma frequencies missed the measured ones by 13% in the median and were mostly too high, most of all in the magnets Fe and FeSn, at 1.7 and 2.6 times the measured."}, "notes": ["BoltzTraP2 interpolated the bands from 702 irreducible k-points. The sums over the Fermi surface are at 300 K, without spin–orbit coupling. The plasma frequency is Drude's, unscreened. All electrons are taken to have one mean free path λ, which isn't calculated. Correlations that make electrons heavier are left out."], "structure": {"cell": {"a": 3.98, "c": 11.843}, "sites": [["Hf", "2g", 0, 0, 0.3263], ["Pt", "1c", 0.5, 0.5, 0], ["Pt", "2e", 0, 0.5, 0.5], ["Pt", "2h", 0.5, 0.5, 0.3313], ["Pt", "4i", 0, 0.5, 0.1625], ["Zn", "1a", 0, 0, 0]], "relaxed_in": "r²SCAN", "starting_structure": "a calculated one from the Alexandria database"}, "values": {"plasma_frequency_eV": 3.49, "rms_fermi_velocity_1e5_m_per_s": 3.76, "resistivity_times_mean_free_path_1e-16_ohm_m2": 17.8, "lowest_plasma_frequency_eV": 3.28, "highest_plasma_frequency_eV": 3.59, "resistivity_times_mean_free_path_along_best_axis_1e-16_ohm_m2": 16.4, "resistivity_times_mean_free_path_along_worst_axis_1e-16_ohm_m2": 21.4}, "ground_state": {"method": "r²SCAN", "program": "dft", "energy_above_hull_meV_per_atom": 0, "magnetic_order": "none"}, "notes_on_the_results": {"notes": ["The plasma frequency is 3.59 eV in the ab plane and 3.28 along c, with a root mean square of 3.49. On their own k-mesh, these sums have 0.51 states per eV and atom at the Fermi level.", "The resistivity times λ is 16.4 × 10⁻¹⁶ Ω m² in the ab plane and 21.4 along c, with a harmonic mean of 17.8."]}, "run_times": {"this_property": ["r²SCAN single point with band energies (12 atoms, 256 k-points, bands at 50 k-points): 46 s on 4 vCPUs (Intel Xeon).", "r²SCAN single point with band energies, 6 runs (12 atoms, 256 k-points): from 17 s (bands at 126 k-points) to 59 s (bands at 320 k-points) on 16 vCPUs (Intel Xeon), summing to 3.8 min.", "BoltzTraP2, band interpolation and Boltzmann transport, 4 runs (12 atoms, 9 bands): from 3 s (50 irreducible k-points) to 7 s (702 irreducible k-points) on 4 vCPUs (AMD EPYC), summing to 17 s.", "Together these used 65 vCPU-minutes."]}}